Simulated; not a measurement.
{"film": "amorphous In–Ga–Zn oxide (In:Ga:Zn = 1:1:2)", "defect": "an oxygen vacancy", "method": "Plane-wave PAW DFT in VASP 6.6.1, with the potentials In_d, Ga_d_GW, Zn, O and H, at 450 eV, in a periodic amorphous cell of about 72 metal atoms, made self-consistent at the one k-point (¼, ¼, ¼). Each run begins with a rough one in PBEsol, which in a charged cell gives a BRMIX warning, as it starts from neutral atoms. Every run is a single point at a structure that r²SCAN relaxed in our DFT code, in a cell that a learned potential had quenched. A defect's structure is a minimum from a search about one site. It needn't be the lowest there, nor its charge the stable one. The cell has one defect for about 100 O, and a uniform background cancels any charge. Its O are matched to the perfect film's by the least movement, which also names any vacant site, and a distance from the defect is from the nearest of that site and its H. r²SCAN and LAK are meta-GGAs, and HSE06 is a screened hybrid. A quadrupole coupling, as NMR sees it, is C_Q = eQV_zz/h, where V_zz is the largest principal value in size of the electric field gradient at the nucleus, with the atoms at rest and no spin. η is that tensor's asymmetry, from 0 to 1, and near 1 the sign of C_Q means little. Q is 2.85783 for ²H, −25.58 for ¹⁷O, 772 for ¹¹⁵In, 107 for ⁷¹Ga and 122 for ⁶⁷Zn, in mb (Pyykkö, Mol. Phys. 116, 1328, 2018), the last good to 8%. The cores are frozen, so their polarisation is left out. The atoms described are any H, any hydroxyl's O, the nearest metal to any H on metal and, where electrons are trapped, the nearby metal or pair of metals whose spheres gain most s electrons in r²SCAN. Beside an H, those must also match the metals that hold the electrons in our DFT code. If that leaves no O or no metal, the most changed one is added, which is that within 4 Å whose 1s level the defect moves most, up or down. In, Ga and Zn count as bonded to O within 2.65, 2.35 and 2.5 Å, and to H within 2.45, 2.2 and 2.25, and H to O within 1.3.", "film's_making": "The film is modelled by 8 cubic, periodic and stoichiometric cells of 162 atoms, with no surface and no hydrogen of their own. A learned potential cooled each from a melt, at 30 K/ps from 1,900 to 700 K, at no pressure. Most compositions were cooled more slowly, but those like this one then tend to crystallise. r²SCAN relaxed the cells to zero pressure, though a cube keeps a shear stress of about 1 GPa, and aged them: it put a vacancy (neutral, and +2) or a proton at each O, or a hydride beside each metal atom, relaxed, undid that and relaxed again, and kept any form that was over 0.04 eV lower with no O–O or metal–metal bond. A wider search can still find lower ones. A sputtered or ALD film isn't made so, and its structure may differ.", "known_errors": "Against PySCF's r²SCAN with all electrons in 11 small molecules, the gradients at In, Ga and Zn were on average 10 to 12% too small with the usual potentials, and 2 to 4% with semicore ones, which free the next s and p shells. With either they were about 4% too small at O, and 3% too large at H. In four cells of amorphous InGaZnO₄, semicore potentials raised In's by 10%, Ga's by 9% and Zn's by 4%. No value here is corrected for that. In five defects' cells with the usual potentials, a cutoff of 600 eV or four k-points moved an element's in r²SCAN by under 1% on average. No larger cell was tried, and no second code has repeated a film.", "lab_check": "Against seven measured couplings of Zn, Ga and O in crystalline oxides and hydroxides, r²SCAN's median miss was 20%, which misses our bar of 15%, LAK's 20% and HSE06's 18%. r²SCAN's were 20 to 26% too small at three Ga, 43% at the one Zn, and up to 17% too large at three O. With semicore potentials, which we tried afterwards, its median miss was 18%. We found none at In or H, or in a film.", "series": "Quadrupole couplings: oxygen vacancies in amorphous In–Ga–Zn oxide (In:Ga:Zn = 1:1:2)", "cell": {"name": "cell 3, site 122", "atoms_with_no_defect": "In18 Ga18 Zn36 O90", "side_Å": 12.61, "film's_density_g/cm³": 5.67}, "charge": "+2", "metals_about_the_vacant_site_in_the_perfect_film": "InGaZn2", "atoms_within_4_Å_of_the_defect_or_described_below,_by_their_numbers_in_this_cell,_xyz_in_Å": "the vacant site: 0.00 0.00 0.00; Zn 51: -0.56 1.36 0.94; O 138: -1.85 -0.08 1.17; O 154: -0.38 1.95 -1.06; In 15: -1.55 -1.72 0.01; Ga 31: -0.63 0.56 -2.34; O 72: 1.19 1.37 1.75; O 149: -0.87 -1.59 -1.91; O 140: 2.86 -0.14 -0.48; O 112: 1.00 -0.03 -2.93; Zn 62: 2.64 1.66 0.34; O 94: -2.54 0.54 -1.79; Zn 55: 2.53 -2.01 -0.81; O 81: -0.77 -3.04 1.37; Zn 46: 2.58 0.87 -2.30; O 88: -1.87 2.76 1.27; Zn 54: 0.91 0.36 3.44; In 2: -2.47 2.65 -0.93; O 73: 2.19 -2.94 1.17; Ga 18: 0.77 -2.95 2.40; Zn 60: 0.88 3.59 -1.31; O 90: -1.07 0.54 3.78; Ga 30: -2.78 -0.04 2.83", "about_this_form": ["The film doesn't go back once this defect is undone, so its changes include a lasting rearrangement."], "nuclei": [{"nucleus": "¹⁷O of atom 154", "is": "the most changed O within 4 Å", "neighbours_(and_how_many_O_each_metal_has)": "Ga at 1.91 Å (5 O), Zn at 2.08 Å (4 O), Zn at 2.09 Å (4 O), In at 2.21 Å (6 O)", "from_the_defect_Å": 2.25, "in_the_perfect_film": "Ga at 1.91 Å (5 O), Zn at 1.92 Å (4 O), In at 2.09 Å (6 O), Zn at 2.43 Å (5 O)", "moved_from_there_Å": 0.74, "in_the_perfect_film_in_r²SCAN": {"C_Q_MHz": 3.58, "η": 0.21}, "C_Q_MHz": {"r²SCAN": -1.76, "LAK": -1.71, "HSE06": -1.83}, "η": {"r²SCAN": 0.52, "LAK": 0.55, "HSE06": 0.42}}, {"nucleus": "⁷¹Ga of atom 31", "is": "the most changed metal within 4 Å", "neighbours": "O at 1.83, 1.91, 1.99, 2.03 and 2.20 Å; nearest metal Zn at 2.98 Å", "from_the_defect_Å": 2.49, "in_the_perfect_film": "O at 1.84, 1.91, 1.91, 2.01 and 2.19 Å; nearest metal In at 2.94 Å", "moved_from_there_Å": 0.55, "in_the_perfect_film_in_r²SCAN": {"C_Q_MHz": -19.9, "η": 0.89}, "C_Q_MHz": {"r²SCAN": -26.9, "LAK": -27.2, "HSE06": -28.2}, "η": {"r²SCAN": 0.34, "LAK": 0.35, "HSE06": 0.35}}], "other_atoms_within_4_Å": {"columns": "the atom (and its neighbours), its distance from the defect in Å, C_Q in MHz in the perfect film in r²SCAN, the same here in r²SCAN, LAK and HSE06, and η here in r²SCAN", "rows": ["Zn 51 (4 O) 1.75 29.5 -18.8 -19.1 -19.5 0.98", "O 138 (InGaZn, was In2GaZn) 2.19 -2.76 4.42 4.11 4.64 0.77", "In 15 (4 O, was 5 O) 2.32 108 260 256 272 0.73", "O 72 (Zn4) 2.52 -2.62 -1.55 -1.44 -1.60 0.77", "O 149 (In2GaZn) 2.63 3.26 4.26 4.11 4.40 0.35", "O 140 (GaZn3) 2.90 -1.15 2.71 2.54 2.82 0.72", "O 112 (GaZn2) 3.10 6.21 6.09 5.78 6.24 0.24", "Zn 62 (4 O) 3.13 -23.7 -10.3 -10.7 -10.7 0.54", "O 94 (In2GaZn) 3.15 3.90 -4.11 -4.00 -4.24 0.90", "Zn 55 (4 O) 3.33 -32.2 -33.3 -33.5 -35.3 0.46", "O 81 (In2Ga) 3.43 5.33 5.57 5.12 5.84 0.57", "Zn 46 (4 O) 3.56 -15.1 17.9 18.4 18.5 0.54", "O 88 (InZn3) 3.57 -1.18 -1.73 -1.61 -1.75 0.56", "Zn 54 (4 O) 3.58 26.1 24.1 24.7 24.6 0.19", "In 2 (6 O) 3.74 -204 74 74 78 0.33", "O 73 (InGaZn2, was GaZn3) 3.85 3.08 -2.92 -2.76 -3.06 0.63", "Ga 18 (4 O) 3.88 -11.4 -11.5 -11.7 -12.1 0.66", "Zn 60 (4 O) 3.92 -16.8 -14.1 -14.3 -14.7 0.72", "O 90 (InGaZn2) 3.96 1.68 2.63 2.48 2.77 0.85", "Ga 30 (5 O) 3.97 -16.0 -11.0 -11.1 -11.4 0.36"]}, "run_times": ["r²SCAN ground state, with core levels and field gradients, in VASP, 2 runs (161 to 162 atoms): 491 to 840 s each on 16 vCPUs (AMD EPYC, Intel Xeon).", "LAK ground state, with core levels and field gradients, in VASP (161 atoms): 808 s on 16 vCPUs (AMD EPYC).", "HSE06 ground state, with core levels and field gradients, in VASP (161 atoms): 3,285 s on 16 vCPUs (AMD EPYC)."]}